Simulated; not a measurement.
{"title": "A matched pair for the selective deposition of Mo: MoCl₅, with aniline as the inhibitor, on CoSi₂(111) and on SiO₂", "precursor": "MoCl₅ [molybdenum pentachloride]", "inhibitor": "aniline", "series": ["Selective deposition: MoCl₅ [molybdenum pentachloride], after aniline, on two surfaces. The first is each member in turn, and the second is amorphous SiO₂ with 4.1 OH per nm²"], "method": "Plane-wave PAW DFT, on periodic slabs. Learned potentials quenched any glass and proposed the poses and paths, and r²SCAN+rVV10 refined the lowest, so it gives the structures, bond lengths and charges. The other functionals' energies are single points on those structures, with hybrids only where the slab has a gap. A lower pose or path may exist, and only a few sorts of first reaction were searched. On a layer those were up to three sorts at what is left of the surface, and one attack on the inhibitor.", "known_errors": "Such calculations failed our test of whether they predict a measured selectivity. A kinetic rule, which we fixed beforehand, turned their energies into a call of growth on one surface, on the other, or with no selectivity. It was right for 22 of 50 published cases (44%), where always saying “no selectivity” is right for 25. Of the 25 selective cases it got 6 and had 3 backwards, and it called 9 of the other 25 selective. Where all the functionals agreed it was right for 19 of 38. On 24 further cases it got 11, as does that same guess. This tests the slabs, the energies and that rule together, and says nothing of any one energy's accuracy. The simpler comparisons of rates that are given here weren't tested themselves, and neither they nor the methods' agreement should be read as a forecast of whether or where a film grows. Each surface is one small, ideal patch, which is taken to stay as it is. A rate is that of the most reactive site that was found, however scarce, so a face with few such sites can seem as reactive as one with many. Steps, grain boundaries, dirt, later reactions, the precursor's decomposition in the gas and the growth of nuclei are left out, so a ratio of first steps' rates isn't a film's selectivity. This method's transition states missed our check against measurements: r²SCAN+rVV10 put 18 of 19, mostly of small molecules on silicon and metals, lower against the gas than experiments do, and was off by 0.38 eV on average (76% of their mean size, or 3.7 decades in a rate at 250 °C), and rev-vdW-DF2 by 0.30 eV (59%). A second check judged r²SCAN+rVV10's mean errors by pass marks that we fixed beforehand. Its measurements are mostly of small molecules, and its desorptions mostly of weakly bound ones, near 200 K. The 55 free-energy barriers to desorption from metals were 22% off, mostly too high, which passes, but is no better than guessing one value for all (rev-vdW-DF2 was 30% off, mostly too low, and misses). Without Au and Ag r²SCAN+rVV10's error is 32%, which would miss. The 31 on bare oxides and graphite were 18% off, which passes (rev-vdW-DF2 was 29% off, and misses). The 20 prefactors of desorption were 1.5 decades off, mostly too high, which only just passes, but is no better than guessing one value for all. The 16 free-energy barriers to a first reaction on metals were 26% off, mostly too low, which misses (rev-vdW-DF2 was 26% off, mostly too low, and misses). The 14 free-energy barriers to a layer's decomposition on metals were 51% off, mostly too high, which misses, and is no better than guessing one value for all (rev-vdW-DF2 was 50% off, and misses). The worst was four times too high, in a perfect layer that left its fragments no free site, and 3 more layers gave no value. The 10 chances that a precursor reacts at a collision were 4.2 decades off, too high in 8, which misses, and is no better than guessing one value for all (rev-vdW-DF2 was 4.0 decades off, too high in 8, and misses). About half of those references are our estimates from the dose that saturates a face, whereas the calculation is for its best site. The 12 chances that H₂ or CH₄ reacts at a collision with a metal were 1.6 decades off, too high in 12, which passes (rev-vdW-DF2 was 1.0 decades off, too high in 10, and passes). The 43 full layers' densities were 27% off, which misses. On metals the outcome was right for 42 of 43 molecules that react on heating, and 18 of 27 that leave whole, which misses. Another 5 of its slowest cases hadn't ended. No rate was checked for a precursor of Mo, Ru or Hf, on a native oxide, or for any precursor on a layer. The SiO₂ slab isn't in its lowest form. The values here count from the slab as it was prepared, unless they say otherwise.", "definitions": "Energies are electronic ones, in eV, with no zero-point term. A binding energy, a top and a reaction energy count from the surface and the molecule apart, and are negative where they lie lower. A reaction's top is its highest saddle, or what stands in for one, and its products may lie higher still. Its barrier is that top above the whole molecule's bound state, as it's given. No barrier was searched between that state and the gas or a path's start, so the desorption barrier is taken as the binding's size. A reaction's values are those of the site where its path was followed, and its product may lie lower at another. A table of the fastest reaction's rates takes each method's own fastest at each temperature. But on a layer each reaction's way in from the gas was followed too, and gives the top where it's the harder step. A star marks what is bound to the surface, and ·H a molecule or ligand that has taken up a hydrogen.", "rates": {"about": "Rates are by transition-state theory, from each named method's energies on r²SCAN+rVV10's structures, with a value for each temperature. The spread is the range of the methods' logarithms. rev-vdW-DF2 and optB88-vdW are close kin, so their agreement shows little. Gases are ideal, with their translation, rigid rotation, symmetry number and spin. Calculated vibrations are r²SCAN+rVV10's harmonic ones, of the whole molecule and of the surface's light atoms that it engages. A small imaginary one counts as real, and any under 50 cm⁻¹ is raised to that. Vibrations from the clean face are r²SCAN+rVV10's harmonic ones for the same sort of state without the inhibitor, so they leave out any entropy that crowding takes. Estimated vibrations come from a rule of ours, which turns a gas's rigid motions into soft vibrations and is fitted to calculated ones, so their prefactors are only typical ones. On 919 calculated states, most of them outside that fit, it misses the free energy's thermal part by 12% on average (about 13-fold in a rate at 280 °C), and by far more with bulky ligands, so it's shifted to match a like calculated state where there is one. Every site is taken to cover 0.2 nm², to match the calculated one, to ignore its neighbours and to trap each molecule that strikes it while it's empty. Desorption follows from that by detailed balance. “At once” marks a constant over kT/h, about 10¹³ s⁻¹, where this theory fails and no spread is given. A reaction's rate is how fast an unreacted site is converted for good, if that were its only reaction. A product can fall back until its by-product leaves, or until a further step uses it up, which is assumed to take a second. Only the time that a site spends unreacted is counted, so a rate can exceed that step's. An H atom that splits off an arriving molecule on a metal is assumed not to return. The rate includes the wait for a molecule, so it can't exceed the collisions, and methods that all reach that limit may still differ on the barrier. Tunnelling, other conformers and a weakly bound molecule's free gliding are left out, so the spread isn't the whole error. These are single steps on an ideal face, and not rates of growth.", "celsius": [250, 400, 550], "pressures_Pa": {"precursor": 10, "inhibitor": 100}}, "surfaces": {"CoSi₂(111)": {"is": "bare CoSi₂(111), ending in a Si–Co–Si trilayer", "work_function_eV": {"r²SCAN+rVV10": 5.33}}, "SiO₂": {"is": "amorphous SiO₂ with 4.1 OH per nm²", "note": "This is one patch of 1.5 nm² of one glass, whose sites differ from each other and from other patches'. It has strained small rings, and hollows about 5 Å deep.", "slab's_band_edges_from_the_vacuum_eV": {"r²SCAN+rVV10": {"highest_filled": -8.15, "lowest_empty": -1.93}, "HSE06-D3(BJ)": {"highest_filled": -9.09, "lowest_empty": -1.75}}}}, "precursor_on_the_clean_surfaces": {"CoSi₂(111)": {"cell": "1.10 nm², 81 atoms before the gas, 3×3 k-points and 510 eV", "doubts": ["Some of these results are doubtful; see the notes after them."], "whole_molecule": {"held_by": "4 bonds between its Cl and the face's Si, 1 bond between its Mo and the face's Si and 2 bonds between its Cl and the face's Co", "shortest_distances_Å": {"its Cl to the face's Si": 2.23, "its Mo to the face's Si": 2.62, "its Cl to the face's Co": 2.43}, "its_most_stretched_bond": "Mo–Cl, by 14%", "bader_charge_of_the_bound_molecule_e": -1.56, "binding_energy_eV": {"r²SCAN+rVV10": -3.38, "rev-vdW-DF2": -2.43, "optB88-vdW": -2.33, "spread": "1.05 eV (31%)"}, "vibrations": "calculated", "desorption": {"log10_prefactor_per_second_at_400_C": 18.1, "log10_rate_constant_per_second": {"r²SCAN+rVV10": [-13.0, -6.1, -1.7], "rev-vdW-DF2": [-3.9, 1.0, 4.1], "optB88-vdW": [-3.0, 1.8, 4.7], "spread": [10.0, 7.9, 6.4]}}}, "fastest_reaction_by_r²SCAN+rVV10_at_400_C": {"equation": "MoCl₅ → MoCl₄* + Cl*", "doubts": ["Some of these results are doubtful; see the notes after them."], "sort": "scission of its Mo–Cl bond", "lengths_at_its_top_Å": {"Mo–Cl, parting": 3.31}, "bader_charge_of_the_gas's_atoms_at_its_end_e": -1.99, "reaction_energy_eV": {"r²SCAN+rVV10": -3.56, "rev-vdW-DF2": -2.64, "optB88-vdW": -2.56, "spread": "1.00 eV (28%)"}, "vibrations": "calculated", "log10_prefactor_per_second_at_400_C": 12.5, "notes_on_the_results": {"doubts": ["By r²SCAN+rVV10 at 400 °C its product mostly falls back, so its rate rests on the assumed further step, and would be higher if that is quicker, as when its parts move apart on the metal or one of them desorbs."]}}, "notes_on_the_results": {"doubts": ["The search for poses also met a reacted state (MoCl₅ → MoCl₃* + Cl* + Cl*) at about -4.9 eV in r²SCAN+rVV10, below the bound molecule and every product on the surface that is given. No path to it is given, so the molecule may be held more firmly than these values and rates suggest."]}}, "SiO₂": {"cell": "1.45 nm², 101 atoms before the gas, 1×1 k-points and 540 eV", "whole_molecule": {"held_by": "1 bond between its Mo and the face's O and 1 hydrogen bond between its Cl and the face's H", "shortest_distances_Å": {"its Mo to the face's O": 2.28, "its Cl to the face's H": 2.11}, "bader_charge_of_the_bound_molecule_e": -0.04, "binding_energy_eV": {"r²SCAN+rVV10": -1.08, "rev-vdW-DF2": -0.9, "optB88-vdW": -1.18, "HSE06-D3(BJ)": -1.15, "spread": "0.28 eV (26%)"}, "vibrations": "calculated", "desorption": {"log10_prefactor_per_second_at_400_C": 17.6, "log10_rate_constant_per_second": {"r²SCAN+rVV10": [8.3, 10.4, 11.7], "rev-vdW-DF2": [10.0, 11.7, 12.8], "optB88-vdW": [7.4, 9.7, 11.1], "HSE06-D3(BJ)": [7.6, 9.9, 11.3], "spread": [2.6, 2.0, 1.7]}}}, "fastest_reaction_by_r²SCAN+rVV10_at_400_C": {"equation": "O–H* + MoCl₅ → O–MoCl₄* + HCl", "doubts": ["Some of these results are doubtful; see the notes after them."], "sort": "exchange of its Cl with the face's O–H", "lengths_at_its_top_Å": {"O–H, parting": 1.83, "H–Cl, forming": 1.31, "Mo–O, forming": 1.96}, "reaction_energy_with_the_by_product_in_the_gas_eV": {"r²SCAN+rVV10": -0.2, "rev-vdW-DF2": -0.15, "optB88-vdW": -0.4, "HSE06-D3(BJ)": -0.35, "spread": "0.25 eV (125%)"}, "the_same_with_the_product_settled_to_a_lower_form_which_the_rates_do_not_use_eV": {"r²SCAN+rVV10": -0.67, "rev-vdW-DF2": -0.5, "optB88-vdW": -0.65, "HSE06-D3(BJ)": -0.72, "spread": "0.22 eV (33%)"}, "desorption_barrier_of_the_by_product_eV": {"r²SCAN+rVV10": 0.34, "rev-vdW-DF2": 0.31, "optB88-vdW": 0.4, "HSE06-D3(BJ)": 0.37, "spread": "0.09 eV (26%)"}, "vibrations": "calculated", "log10_prefactor_per_second_at_400_C": 13.3, "notes_on_the_results": {"doubts": ["Another proposed path, which might be lower, came to nothing in DFT."]}}, "other_reactions": [{"equation": "MoCl₅ → MoCl₄* + Cl*", "no_result": "DFT followed it, but its top, its product or its rate was unsound, so its values are left out. As calculated it wasn't clearly faster than those that are given, though it might be."}]}}, "inhibitor_on_the_clean_surfaces": {"CoSi₂(111)": {"cell": "1.10 nm², 81 atoms before the gas, 3×3 k-points and 510 eV", "whole_molecule": {"held_by": "1 bond between its N and the face's Si", "shortest_distances_Å": {"its N to the face's Si": 1.99}, "its_most_stretched_bond": "N–C, by 5%", "bader_charge_of_the_bound_molecule_e": 0.0, "binding_energy_eV": {"r²SCAN+rVV10": -1.3, "rev-vdW-DF2": -1.04, "optB88-vdW": -1.08, "spread": "0.26 eV (20%)"}, "vibrations": "calculated", "desorption": {"log10_prefactor_per_second_at_400_C": 17.6, "log10_rate_constant_per_second": {"r²SCAN+rVV10": [6.5, 9.0, 10.6], "rev-vdW-DF2": [9.1, 11.0, 12.2], "optB88-vdW": [8.7, 10.7, 12.0], "spread": [2.6, 2.0, 1.6]}}}, "fastest_reaction_by_r²SCAN+rVV10_at_400_C": {"equation": "aniline → NHPh* + H*, by N–H scission", "doubts": ["Some of these results are doubtful; see the notes after them."], "sort": "scission of its N–H bond", "lengths_at_its_top_Å": {"N–H, parting": 1.44}, "bader_charge_of_the_gas's_atoms_at_its_end_e": -1.09, "reaction_energy_eV": {"r²SCAN+rVV10": -1.79, "rev-vdW-DF2": -1.43, "optB88-vdW": -1.45, "spread": "0.36 eV (20%)"}, "vibrations": "calculated and estimated", "log10_prefactor_per_second_at_400_C": 13.4, "notes_on_the_results": {"doubts": ["By r²SCAN+rVV10 at 400 °C its H could return within a second, so its rate holds only if that H is carried off.", "Its reaction energy is that of a lower form of the product, to which no way was calculated."]}}, "other_reactions": [{"equation": "aniline → C₆H₆N* + H*, by C–H scission", "doubts": ["Some of these results are doubtful; see the notes after them."], "r²SCAN+rVV10": {"reaction_energy_eV": -0.99}, "notes_on_the_results": {"doubts": ["Its reaction energy is that of a lower form of the product, to which no way was calculated."]}}]}, "SiO₂": {"cell": "1.45 nm², 101 atoms before the gas, 1×1 k-points and 540 eV", "whole_molecule": {"held_by": "1 hydrogen bond between its N and the face's H", "shortest_distances_Å": {"its N to the face's H": 1.73}, "bader_charge_of_the_bound_molecule_e": 0.11, "binding_energy_eV": {"r²SCAN+rVV10": -1.13, "rev-vdW-DF2": -1.03, "optB88-vdW": -1.3, "HSE06-D3(BJ)": -1.16, "ωB97M-V": -1.17, "spread": "0.27 eV (24%)"}, "vibrations": "calculated", "desorption": {"log10_prefactor_per_second_at_400_C": 17.1, "log10_rate_constant_per_second": {"r²SCAN+rVV10": [7.5, 9.6, 11.0], "rev-vdW-DF2": [8.5, 10.4, 11.6], "optB88-vdW": [5.8, 8.4, 9.9], "HSE06-D3(BJ)": [7.2, 9.4, 10.8], "ωB97M-V": [7.1, 9.4, 10.8], "spread": [2.7, 2.0, 1.7]}}}, "fastest_reaction_by_r²SCAN+rVV10_at_400_C": {"equation": "OH* + aniline → NHPh* + H₂O", "doubts": ["Some of these results are doubtful; see the notes after them."], "sort": "condensation of its N–H with the face's O–H group", "lengths_at_its_top_Å": {"N–H, parting": 1.34, "O–H, parting": 1.34, "Si–N, forming": 1.85, "H–O, forming": 1.18}, "desorption_barrier_of_the_by_product_eV": {"r²SCAN+rVV10": 0.5, "rev-vdW-DF2": 0.38, "optB88-vdW": 0.46, "HSE06-D3(BJ)": 0.39, "ωB97M-V": 0.47, "spread": "0.12 eV (24%)"}, "vibrations": "calculated", "log10_prefactor_per_second_at_400_C": 11.8, "notes_on_the_results": {"doubts": ["An approximate top stands in for its transition state, so its rate is rough.", "Its top is a saddle that a separate search of ours found, and wasn't converged again here."]}}, "other_reactions": [{"equation": "aniline → NHPh* + H*, by N–H scission, opening one of the face's Si–O bonds", "r²SCAN+rVV10": {"reaction_energy_eV": -0.46}, "notes_on_the_results": {"doubts": ["At 400 °C its product mostly falls back."]}}]}}, "inhibitor_layers": {"CoSi₂(111)": {"form": "a layer of C₆H₆N and H from aniline, held by N–Si bonds (aniline → C₆H₆N* + H*)", "molecules_in_the_cell": 4, "molecules_per_nm2": 3.6, "height_Å": 5.8, "bonds_to_the_face": {"N–Co": {"for_each_molecule": 0.8, "mean_Å": 2.12}, "N–Si": {"for_each_molecule": 1.0, "mean_Å": 1.79}}, "share_of_the_face_hidden_from_above": 0.94, "widest_opening_from_above_Å": 1.3, "widest_opening_with_one_missing_Å": 2.7, "energy_of_adding_the_first_eV": {"r²SCAN+rVV10": -1.84, "rev-vdW-DF2": -1.45, "optB88-vdW": -1.46, "spread": "0.39 eV (21%)"}}, "SiO₂": {"form": "a layer of C₆H₆N from aniline, held by N–Si bonds, in place of some of the face's OH (aniline + OH* → C₆H₆N* + H₂O)", "molecules_in_the_cell": 5, "molecules_per_nm2": 3.4, "height_Å": 3.9, "bonds_to_the_face": {"N–Si": {"mean_Å": 1.7}}, "hydrogen_bonds": {"the face's O–H to its N": {"for_each_molecule": 0.2, "mean_Å": 1.78}, "its N–H to the face's O": {"for_each_molecule": 0.2, "mean_Å": 2.17}}, "share_of_the_face_hidden_from_above": 0.81, "widest_opening_from_above_Å": 3.2, "widest_opening_with_one_missing_Å": 4.3, "energy_of_adding_the_first_eV": {"r²SCAN+rVV10": 0.11, "rev-vdW-DF2": 0.12, "optB88-vdW": -0.07, "HSE06-D3(BJ)": -0.05, "ωB97M-V": 0.0, "spread": "0.19 eV (173%)"}, "notes_on_the_results": {"doubts": ["By r²SCAN+rVV10 this form wouldn't be taken up in 100 s at 100 Pa and then stay for a second, between 100 and 300 °C, so the layer may not form.", "At 200 °C, with the inhibitor at 100 Pa and what it gives off at 0.1 Pa, this layer's free energy is about 0.4 eV a cell above that of a layer of 1 molecule, by r²SCAN+rVV10 and a lone molecule's thermal terms. So it would fill only with more of the inhibitor, or less of that gas."]}}}, "precursor_on_a_full_layer": {"CoSi₂(111)": {"cell": "1.10 nm², with 137 atoms in the slab and its layer, 3×3 k-points and a cutoff of 510 eV", "doubts": ["Some of these results are doubtful; see the notes after them."], "whole_molecule": {"held_by": "the charge that it has traded with the surface, with no bond or hydrogen bond, going by distances", "shortest_distances_Å": {"its Cl to an inhibitor's H": 2.79}, "height_of_its_Mo_above_the_undisturbed_layer's_highest_heavy_atom_Å": 1.7, "bader_charge_of_the_bound_molecule_e": -0.56, "binding_energy_eV": {"r²SCAN+rVV10": -1.17, "rev-vdW-DF2": -0.98, "optB88-vdW": -1.24, "spread": "0.26 eV (22%)"}, "vibrations": "estimated", "desorption": {"log10_prefactor_per_second_at_400_C": 16.8, "log10_rate_constant_per_second": {"r²SCAN+rVV10": [7.0, 9.2, 10.6], "rev-vdW-DF2": [8.8, 10.6, 11.7], "optB88-vdW": [6.2, 8.6, 10.1], "spread": [2.6, 2.0, 1.6]}}}, "fastest_reaction_by_r²SCAN+rVV10_at_400_C": {"equation": "MoCl₅ → MoCl₄* + Cl*", "doubts": ["Some of these results are doubtful; see the notes after them."], "sort": "scission of its Mo–Cl bond", "lengths_at_its_top_Å": {"Mo–Cl, parting": 2.66}, "reaction_energy_eV": {"r²SCAN+rVV10": -2.08, "rev-vdW-DF2": -1.49, "optB88-vdW": -1.66, "spread": "0.59 eV (28%)"}, "vibrations": "from the clean face and estimated", "log10_prefactor_per_second_at_400_C": 11.2, "notes_on_the_results": {"doubts": ["By r²SCAN+rVV10 at 400 °C its product mostly falls back, so its rate rests on the assumed further step, and would be higher if that is quicker.", "Its saddle wasn't followed down to the reactants and the products."]}}, "other_reactions": [{"equation": "[C₆H₆N]* + MoCl₅ → Cl* + [C₆H₆N]MoCl₄, where the inhibitor's group is in square brackets", "doubts": ["Some of these results are doubtful; see the notes after them."], "r²SCAN+rVV10": {"reaction_energy_with_the_by_product_in_the_gas_eV": -0.26}, "notes_on_the_results": {"doubts": ["Its saddle wasn't followed down to the reactants and the products.", "The surface without what leaves was built afresh from the undisturbed layer, which gave a lower form than the search's own. No path to that form was searched.", "Other bonds changed too, or an inhibitor was pushed up, and the energies include that."]}}], "notes_on_the_results": {"doubts": ["The bound precursor is partly or wholly an ion, with no bond to the face or the layer. Such ions repel, so this binding holds only for about one to a cell, and doesn't show that they would fill the sites. No hybrid checked that transfer of charge, which semilocal functionals tend to overstate."]}}, "SiO₂": "It wasn't calculated, since this layer isn't shown to stay at any of these temperatures, by any of the methods."}, "precursor_on_a_layer_with_one_molecule_missing": {"CoSi₂(111)": {"cell": "1.10 nm², with 123 atoms in the slab and its layer, 3×3 k-points and a cutoff of 510 eV", "doubts": ["Some of these results are doubtful; see the notes after them."], "whole_molecule": {"held_by": "bonding of its Cl to the face's Si and bonding of its Mo to an inhibitor's N", "shortest_distances_Å": {"its Mo to an inhibitor's N": 2.37, "its Cl to the face's Si": 2.17}, "height_of_its_Mo_above_the_undisturbed_layer's_highest_heavy_atom_Å": -1.4, "bader_charge_of_the_bound_molecule_e": -1.39, "binding_energy_eV": {"r²SCAN+rVV10": -2.53, "rev-vdW-DF2": -1.8, "optB88-vdW": -2.04, "spread": "0.73 eV (29%)"}, "vibrations": "estimated", "desorption": {"log10_prefactor_per_second_at_400_C": 18.9, "log10_rate_constant_per_second": {"r²SCAN+rVV10": [-4.7, 0.6, 3.9], "rev-vdW-DF2": [2.4, 6.1, 8.4], "optB88-vdW": [0.1, 4.3, 6.9], "spread": [7.1, 5.5, 4.5]}}}, "notes_on_the_results": {"doubts": ["A proton of the surface has already moved in the bound state, from which no path was searched, so a barrier from it is an upper limit, and a rate that waits on it a lower one.", "Other bonds changed too, or an inhibitor was pushed up, and the energies include that."]}}, "SiO₂": "It wasn't calculated, since this layer isn't shown to stay at any of these temperatures, by any of the methods."}, "comparison": {"about": "These are calculated steps on ideal slabs, and no forecast of whether or where a film grows, even where the methods agree. A rule that we built on such steps called 22 of 50 published cases of selective deposition rightly (44%), where always saying “no selectivity” gets 25. What follows comes from the same states as the rates above. The precursor's uptake is how often an empty site gains it for at least a second. Where the bound molecule stays that long, every collision is assumed to count, less any that a calculated saddle before that state turns back. Otherwise it's the collisions times the chance of its likeliest reaction that leaves its central atom there. It has a range where a product can fall back or carry that atom off, or where the whole molecule, if it ignored its neighbours, would fill most sites but leaves within a second, as the further step that uses that state up takes a second or no time. Where r²SCAN+rVV10 has a by-product leave within that second, its calculated exit is the further step, and gives no range. By our own criterion the inhibitor stays where a lone molecule takes the layer's form within 100 s at 100 Pa, and then can't return to the gas within a second. A form that loses an H to a metal, or an acidic one to a bare metallic nitride's N or a metal's adsorbed O (whose hop to the metal is assumed), stays instead unless it's over 0.2 eV uphill in free energy, with that H adsorbed or gone as H₂ at 0.1 Pa, and always where we lack the H's energy. The layer is then taken to be complete, unless heat removes one of its molecules, or takes one over the top of a scission on a metal (other than a β hydrogen's), within a second, which may only thin it, and the precursor then has no rate. Nor has it where a form that wouldn't last crosses such a top, or loses one of two fragments other than H, sooner than it returns to the gas. Otherwise, where no form stays the surface is taken to be clean, though a few molecules may still break there, and where only another form does, whose layer wasn't calculated, the precursor has no rate. A layer is full by our own cut-off on what a further molecule gains, and a missing molecule's site is as it was before the inhibitor came. Further bonds, cross-links and reactions of a molecule's leftover ligands are left out, and only a few sorts of loss were searched. A form that has given off a by-product is assumed not to return, though on a hydroxylated oxide it might, by taking a neighbouring OH's proton.", "the_inhibitor's_fate": {"CoSi₂(111)": {"note": "These leave out its decomposition, which has no calculated rate.", "r²SCAN+rVV10": ["stays unless it decomposes", "stays but may not fill its layer", "stays but may not fill its layer"], "rev-vdW-DF2": ["stays but may not fill its layer", "stays but may not fill its layer", "stays but may not fill its layer"], "optB88-vdW": ["stays unless it decomposes", "stays but may not fill its layer", "stays but may not fill its layer"]}, "SiO₂": {"r²SCAN+rVV10": ["reacts too slowly to stay", "reacts too slowly to stay", "reacts too slowly to stay"], "rev-vdW-DF2": ["reacts too slowly to stay", "reacts too slowly to stay", "reacts too slowly to stay"], "optB88-vdW": ["reacts too slowly to stay", "reacts too slowly to stay", "reacts too slowly to stay"], "HSE06-D3(BJ)": ["reacts too slowly to stay", "reacts too slowly to stay", "reacts too slowly to stay"], "ωB97M-V": ["reacts too slowly to stay", "reacts too slowly to stay", "reacts too slowly to stay"]}}, "log10_of_the_precursor's_uptake_on_CoSi₂(111)_over_that_on_SiO₂": {"without the inhibitor": {"r²SCAN+rVV10": [1.0, 1.8, 2.2], "rev-vdW-DF2": [2.0, 2.4, "-0.1 to 2.8"], "optB88-vdW": [0.0, 0.0, "-2.4 to 1.0"], "spread": [2.0, 2.4, 4.6]}}, "at_400_C": {"the inhibitor": "By r²SCAN+rVV10, on CoSi₂(111) the inhibitor stays but may not fill its layer, and on SiO₂ it reacts too slowly to stay. On CoSi₂(111) the layer's form lasts only if the H that it loses is carried off. On CoSi₂(111) the full layer's free energy is about 0.5 eV a cell above that of 1 of its 4 molecules, so it may not fill. On CoSi₂(111) no rate is given for the layer's loss by heat or H₂. On SiO₂ the inhibitor would react in about 10^3.9 s, so a longer dose or a slightly lower barrier would leave some of it. On SiO₂ the inhibitor's own barrier is rough, as its top is no saddle.", "without the inhibitor": "By r²SCAN+rVV10, on CoSi₂(111) the precursor binds by 3.4 eV and stays, and is assumed to be taken up at every collision, which is an upper limit, as any barrier on its way in is left out. On SiO₂ the precursor is taken up by reacting (O–H* + MoCl₅ → O–MoCl₄* + HCl), at about 10^2 s⁻¹. On SiO₂ that reaction may have an easier way than the one that is given, so the rate may be too low. Its calculated uptake is at least tenfold faster on CoSi₂(111) by r²SCAN+rVV10 and rev-vdW-DF2, but within tenfold on the two by optB88-vdW. It's over 1 s⁻¹ on both by all 3 methods."}}}